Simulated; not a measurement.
{"material": "amorphous SiO₂/largely crystalline HfO₂ with an oxide layer of 50% Be and 50% C, at 3.6×10¹⁴ cations/cm²", "family": "thinner and thicker dipole layers between amorphous silica and largely crystalline hafnia", "design": {"dopant": "Be", "codopant": "C", "share": 50, "cations": 4}, "added_cations_1e14_per_cm2": {"Be": 1.81, "C": 1.81}, "method": "Learned potentials made this structure. NEP89 quenched the two films, and PET-MAD relaxed them, and then, with every mass set to 25 u, melted the middle of the stack at 5000 K, held it at 3200 K for 4.5 ps, cooled it to 1400 K in 9 ps and then to 100 K, and relaxed it. r²SCAN at 500 eV (PAW, Γ point, dipole correction) then relaxed it for up to 12 steps, towards 0.12 eV/Å. Atoms tagged 0 stayed where the potentials put them, and those tagged 2 moved as one body. The undoped stacks' and crystalline oxides' values were calculated beforehand in the DFT code, with the same PAW files. A threshold shift is the vacuum step of a blank, which is the same stack with a layer of HfO₂, less this stack's. In trials with C alone, at eight cations a cell, no chain of bonds joined the silica to the hafnia in 12 of 16 cells. The shift of such a cell is that of two separate faces with the oxide between them, and not of a bonded gate stack. About half of the carbon was free CO₂. The blank's layer has as many cations as this one. What HSE06 adds to the blank is taken from a blank with eight. No cell was tested for whether bonds still join the silica to the hafnia.", "check_against_measurements": "At this dose the method failed its check. With La, Al and Y, mean shifts from the blank were 0.165 V off, where predicting no shift gives 0.166, though the three came out in the measured order. From the stack with no layer, which wasn't the check's zero, they were 0.05 V off. The measured values were interpolated or scaled from other doses, and the other elements and quantities are unchecked at this one. No measured shift was compared for Be. No measured shift was compared for C.", "limits": "There is no silicon channel, gate metal or fixed charge, and the layer was put at the interface by hand. The potentials have no explicit long-range electrostatics. PET-MAD's energies favour large dipoles more than r²SCAN's do, so it probably exaggerates differences between layers. The slab's free faces can set its gap. The melt's height is fixed by an assumed volume for each oxide, which the added thickness mostly repeats.", "note": "This is one small glass. Its step scatters from glass to glass by 0.6 to 1.2 V, depending on the layer, so only the mean of many is a prediction. A state's shares are as the DFT code divides it among the atoms, and another division would give other shares.", "zero_of_the_shifts": "The blank only adds HfO₂ to HfO₂, which should shift nothing, yet its vacuum step lies 0.21 ± 0.05 V from that of the stack with no layer, for an unknown cause. So the zero of these shifts is unsure by about that much, and those from the blank were mostly more negative than the measured ones. This layer's mean shift is negative from the blank and positive from the stack with no layer, so the calculation doesn't show which way it moves a threshold.", "threshold_shift_of_all_cells_V": {"mean": -0.078, "standard_error": 0.097, "cells": 120, "mean_from_the_stack_with_no_layer": 0.145}, "r2SCAN": {"vacuum_step_hafnia_less_silica_eV": -1.217, "slab_gap_eV": 4.173, "highest_filled_state_shares": {"O": 0.94, "Si": 0.0, "Hf": 0.05, "C": 0.0, "Be": 0.0}, "lowest_empty_state_shares": {"O": 0.41, "Si": 0.0, "Hf": 0.59, "C": 0.0, "Be": 0.0}, "threshold_shift_V": -0.621, "largest_force_left_eV_per_angstrom": 0.432, "dopants": {"Be": {"effective_coordination_number": 3.13, "oxygen_bond_angstrom": 1.617, "share_of_its_oxygens_on_Si": 0.6, "share_of_its_oxygens_on_Hf": 0.6}, "C": {"effective_coordination_number": 2.0, "oxygen_bond_angstrom": 1.161, "share_of_its_oxygens_on_Si": 0.0, "share_of_its_oxygens_on_Hf": 0.0}}, "Si_O_Si_bridges": 43, "oxygens_on_one_Si": 10, "O_O_bonds": 0}, "structure_from_the_learned_potentials": {"cell_angstrom": [10.5, 10.5, 28.0], "elements": "O Si Si O O Si Si O O Si O O O O O O Si Si O O O O O Si O O O O O Si O O Si Si Si O O O O O Si O Si O O Si O Si O O O O O O Si Si Si O Si O Si O O O O O Si Si Si O O O O O O O Hf O O Hf Hf O Hf O Hf O O Hf O O O Hf O O Hf O Hf O O Hf O O O O Hf O O O Hf Hf O O O Hf O Hf O Hf O O O Hf O Hf O Hf O O O Hf O O Hf O O Hf O Hf O O O Hf O O O O C O Be O C Be O O", "tags": "0111011010010010000011001111000001011000110100110100011000110100110110001221211212112121121222211112112222122112222121112112211212111221221121221111111111", "positions_angstrom": [[3.617, 1.126, 7.549], [0.631, 0.793, 11.836], [7.218, 4.73, 14.928], [8.201, 1.491, 10.375], [2.63, 7.328, 5.723], [5.661, 6.551, 13.095], [1.539, 3.424, 10.919], [6.095, 4.151, 5.96], [6.504, 7.863, 13.528], [1.507, 3.139, 6.345], [9.418, 0.23, 6.176], [1.714, 8.341, 9.973], [2.141, 4.634, 6.106], [0.182, 6.115, 6.168], [6.195, 3.046, 10.35], [10.441, 2.784, 6.013], [6.279, 2.517, 6.15], [1.749, 6.162, 6.499], [7.219, 9.412, 7.028], [8.988, 1.961, 8.099], [3.642, 0.69, 14.149], [10.068, 0.529, 13.082], [2.459, 2.173, 5.449], [8.832, 9.543, 7.129], [6.436, 5.178, 13.526], [4.04, 8.826, 10.953], [9.088, 8.302, 13.951], [2.152, 7.414, 12.222], [9.32, 8.074, 6.733], [2.61, 7.685, 8.818], [4.846, 8.746, 6.489], [6.202, 2.205, 7.749], [6.778, 5.261, 6.95], [7.56, 8.864, 14.176], [9.443, 6.507, 7.104], [0.098, 0.764, 10.293], [7.951, 2.936, 12.43], [1.699, 2.822, 7.94], [9.465, 6.393, 8.736], [7.808, 2.2, 5.698], [1.116, 6.136, 12.237], [5.49, 6.737, 11.439], [3.26, 8.761, 6.266], [10.33, 6.2, 11.223], [5.09, 1.649, 5.433], [9.194, 1.832, 6.475], [2.582, 2.359, 10.166], [2.431, 8.763, 11.358], [9.324, 9.931, 8.628], [8.517, 4.342, 10.29], [3.969, 6.852, 9.132], [2.619, 8.9, 7.744], [6.53, 4.688, 8.45], [1.835, 10.176, 11.879], [7.75, 3.006, 10.849], [3.077, 2.262, 8.576], [6.088, 8.315, 7.396], [6.265, 6.781, 6.905], [9.815, 5.279, 9.965], [0.983, 2.381, 12.058], [3.602, 1.123, 5.918], [0.482, 4.106, 9.855], [8.343, 5.433, 6.605], [1.749, 6.509, 8.106], [7.608, 9.016, 15.792], [0.572, 6.32, 13.776], [5.746, 3.326, 8.827], [9.294, 0.907, 9.335], [4.972, 7.677, 10.189], [5.972, 8.356, 9.028], [3.092, 10.142, 5.416], [4.138, 3.494, 8.676], [2.844, 4.917, 16.445], [0.354, 7.898, 20.561], [0.402, 9.649, 22.516], [9.771, 1.734, 18.03], [1.768, 9.647, 21.041], [1.347, 2.642, 15.114], [7.563, 3.085, 15.082], [7.017, 2.64, 21.059], [6.413, 9.31, 17.364], [5.606, 0.895, 20.571], [8.118, 2.027, 17.105], [4.411, 3.225, 18.284], [9.609, 4.391, 22.151], [9.999, 6.499, 18.182], [8.461, 9.645, 22.581], [9.171, 4.969, 18.862], [2.964, 1.034, 17.656], [8.128, 4.39, 20.772], [2.015, 6.308, 18.959], [7.017, 6.141, 21.059], [3.204, 9.645, 22.575], [8.463, 6.145, 22.581], [1.768, 2.646, 21.038], [7.339, 9.546, 18.974], [3.876, 7.798, 18.696], [8.27, 4.038, 17.416], [0.091, 7.546, 15.806], [7.02, 9.642, 21.055], [1.787, 9.399, 18.973], [4.628, 9.642, 18.55], [5.647, 2.641, 22.532], [5.602, 4.39, 20.573], [1.767, 6.147, 21.041], [2.883, 7.898, 20.757], [8.484, 5.7, 15.043], [8.132, 7.892, 20.767], [9.607, 7.893, 22.151], [6.096, 4.468, 18.224], [7.354, 5.87, 18.992], [5.603, 7.886, 20.572], [8.462, 2.64, 22.584], [9.609, 0.894, 22.15], [5.648, 6.139, 22.532], [2.784, 4.431, 18.332], [0.352, 4.396, 20.559], [4.762, 1.202, 18.486], [6.222, 0.886, 17.085], [6.001, 4.98, 16.148], [0.404, 2.646, 22.516], [8.327, 1.519, 13.747], [6.839, 2.64, 18.894], [4.35, 4.394, 22.153], [5.646, 9.643, 22.522], [0.856, 7.883, 17.733], [5.357, 7.589, 17.177], [2.886, 0.895, 20.755], [7.301, 10.362, 13.563], [4.35, 7.894, 22.153], [1.424, 9.071, 14.386], [0.293, 9.824, 17.051], [1.089, 0.823, 18.33], [2.881, 4.399, 20.757], [0.403, 6.145, 22.517], [10.25, 9.655, 15.099], [0.356, 0.9, 20.559], [4.352, 0.893, 22.151], [2.786, 7.643, 16.946], [1.646, 2.841, 18.944], [8.134, 0.893, 20.764], [4.231, 6.281, 16.042], [3.205, 2.646, 22.568], [3.205, 6.148, 22.572], [4.459, 5.757, 18.469], [9.058, 0.96, 15.543], [2.301, 3.058, 14.594], [4.652, 9.529, 15.402], [1.132, 7.586, 14.571], [4.35, 6.579, 14.084], [4.13, 10.358, 14.773], [9.569, 6.724, 14.698], [3.252, 3.458, 14.076], [1.942, 4.762, 11.826]]}, "structure_after_r2SCAN": {"cell_angstrom": [10.5, 10.5, 28.0], "elements": "O Si Si O O Si Si O O Si O O O O O O Si Si O O O O O Si O O O O O Si O O Si Si Si O O O O O Si O Si O O Si O Si O O O O O O Si Si Si O Si O Si O O O O O Si Si Si O O O O O O O Hf O O Hf Hf O Hf O Hf O O Hf O O O Hf O O Hf O Hf O O Hf O O O O Hf O O O Hf Hf O O O Hf O Hf O Hf O O O Hf O Hf O Hf O O O Hf O O Hf O O Hf O Hf O O O Hf O O O O C O Be O C Be O O", "tags": "0111011010010010000011001111000001011000110100110100011000110100110110001221211212112121121222211112112222122112222121112112211212111221221121221111111111", "positions_angstrom": [[3.617, 1.126, 7.549], [0.729, 0.776, 11.718], [7.36, 4.561, 14.6], [8.265, 1.452, 10.382], [2.63, 7.328, 5.723], [5.806, 6.373, 12.849], [1.587, 3.413, 10.902], [6.095, 4.151, 5.96], [6.65, 7.656, 13.369], [1.507, 3.139, 6.345], [9.418, 0.23, 6.176], [1.745, 8.36, 9.975], [2.141, 4.634, 6.106], [0.182, 6.115, 6.168], [6.25, 3.015, 10.33], [10.441, 2.784, 6.013], [6.279, 2.517, 6.15], [1.749, 6.162, 6.499], [7.219, 9.412, 7.028], [8.988, 1.961, 8.099], [4.24, 0.583, 13.327], [10.133, 0.411, 12.873], [2.459, 2.173, 5.449], [8.832, 9.543, 7.129], [6.547, 4.974, 13.202], [4.116, 8.771, 10.976], [9.266, 8.117, 13.65], [2.226, 7.39, 12.175], [9.32, 8.074, 6.733], [2.61, 7.685, 8.818], [4.846, 8.746, 6.489], [6.202, 2.205, 7.749], [6.778, 5.261, 6.95], [7.75, 8.683, 13.867], [9.443, 6.507, 7.104], [0.213, 0.8, 10.17], [8.125, 2.941, 12.347], [1.699, 2.822, 7.94], [9.465, 6.393, 8.736], [7.808, 2.2, 5.698], [1.219, 6.101, 12.198], [5.631, 6.623, 11.233], [3.26, 8.761, 6.266], [10.406, 6.171, 11.21], [5.09, 1.649, 5.433], [9.194, 1.832, 6.475], [2.613, 2.328, 10.162], [2.503, 8.752, 11.345], [9.324, 9.931, 8.628], [8.559, 4.335, 10.21], [3.969, 6.852, 9.132], [2.619, 8.9, 7.744], [6.53, 4.688, 8.45], [1.956, 10.2, 11.808], [7.818, 3.002, 10.788], [3.077, 2.262, 8.576], [6.088, 8.315, 7.396], [6.265, 6.781, 6.905], [9.865, 5.275, 9.946], [1.013, 2.364, 12.03], [3.602, 1.123, 5.918], [0.527, 4.095, 9.843], [8.343, 5.433, 6.605], [1.749, 6.509, 8.106], [7.893, 8.938, 15.485], [0.731, 6.238, 13.753], [5.746, 3.326, 8.827], [9.343, 0.904, 9.311], [5.004, 7.647, 10.147], [5.972, 8.356, 9.028], [3.092, 10.142, 5.416], [4.138, 3.494, 8.676], [3.093, 4.722, 16.114], [0.805, 7.775, 20.169], [0.853, 9.526, 22.124], [10.057, 2.212, 17.747], [2.219, 9.525, 20.649], [1.478, 2.16, 15.206], [7.573, 2.882, 14.805], [7.468, 2.518, 20.667], [6.675, 9.247, 17.057], [6.057, 0.773, 20.179], [8.283, 2.022, 16.74], [4.782, 3.103, 17.986], [10.06, 4.269, 21.759], [10.465, 5.939, 17.895], [8.912, 9.522, 22.189], [9.512, 4.396, 18.402], [3.15, 0.846, 17.265], [8.579, 4.268, 20.381], [2.376, 6.226, 18.607], [7.468, 6.019, 20.667], [3.655, 9.523, 22.183], [8.914, 6.022, 22.189], [2.219, 2.524, 20.646], [7.759, 9.41, 18.56], [4.032, 7.766, 18.232], [8.351, 4.028, 16.827], [0.094, 7.475, 15.733], [7.471, 9.52, 20.663], [2.2, 9.218, 18.58], [4.951, 9.546, 18.282], [6.098, 2.518, 22.14], [6.052, 4.268, 20.181], [2.218, 6.025, 20.649], [3.334, 7.775, 20.365], [8.645, 5.504, 14.609], [8.583, 7.77, 20.376], [10.058, 7.771, 21.759], [6.429, 4.448, 17.862], [7.764, 5.685, 18.624], [6.054, 7.764, 20.18], [8.913, 2.518, 22.192], [10.06, 0.771, 21.758], [6.099, 6.016, 22.14], [3.137, 4.321, 17.991], [0.803, 4.273, 20.168], [4.874, 1.065, 18.175], [6.439, 0.824, 16.868], [6.16, 4.932, 15.774], [0.855, 2.524, 22.125], [8.421, 1.359, 13.479], [7.39, 2.678, 18.573], [4.801, 4.272, 21.761], [6.098, 9.52, 22.13], [0.995, 7.648, 17.603], [5.479, 7.614, 16.715], [3.336, 0.772, 20.363], [7.44, 10.169, 13.249], [4.801, 7.771, 21.761], [1.474, 8.998, 14.326], [0.312, 9.77, 16.977], [1.293, 0.784, 17.967], [3.332, 4.277, 20.365], [0.854, 6.022, 22.126], [10.27, 9.508, 15.013], [0.807, 0.778, 20.167], [4.803, 0.771, 21.76], [2.843, 7.482, 16.54], [2.066, 2.691, 18.586], [8.585, 0.77, 20.372], [4.41, 6.155, 15.698], [3.656, 2.523, 22.176], [3.656, 6.025, 22.18], [4.752, 5.702, 18.034], [9.209, 0.88, 15.294], [2.35, 2.612, 14.571], [4.933, 9.596, 14.974], [1.257, 7.509, 14.6], [4.456, 6.409, 13.753], [4.583, 10.343, 14.145], [9.706, 6.581, 14.414], [3.209, 3.036, 13.933], [2.046, 4.736, 11.78]]}, "run_times": ["melt and quench of 2 cells with the learned potential PET-MAD, 64 runs (154 atoms): 2,190 to 4,213 s each on 4 vCPUs (AMD EPYC, Intel Xeon).", "r²SCAN relaxation, 121 runs (154 atoms): 111 to 4,008 s each on 16 vCPUs (AMD EPYC, Intel Xeon).", "HSE06 single point, 4 runs (154 atoms): 328 to 388 s each on 16 vCPUs (AMD EPYC)."]}